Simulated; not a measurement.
{"formula": "VCo2Pt", "space_group": "P4/mmm", "property": "relaxed structure and formation energy", "method": {"name": "r²SCAN", "program": "dft", "known_error": "On magnetic metals in our tests, it missed measured formation enthalpies by 0.08 eV per atom and volumes by 2% on average. Its competing phases and elements may have used any of our builds. Put on one zero, their energies agreed within 0.13 meV per atom in nine of ten, but about one magnetic run in fifty ended in another state."}, "notes": ["A learned potential took the relaxation's first steps, and DFT finished it. No distortion of lower symmetry was looked for, except any that an order of spins or orbitals brings, so the crystal may be unstable against one.", "The values with spin–orbit coupling rest on a further run, with no atom moved and the spins started along c. All the others leave it out.", "The hull is built from a list of measured and predicted phases of these elements, in the same method. Most of those were relaxed by a learned potential and then loosely by DFT, which in a few left the potential's cell as it was.", "In our tests the cohesive energies of 22 transition metals missed by 0.4 eV per atom on average, and a compound carries its elements' errors in proportion.", "The states at the Fermi level are averaged over about 0.1 eV.", "The formation energy is relative to bcc V, ferromagnetic fcc Co (lower in r²SCAN than its usual form) and fcc Pt.", "r²SCAN puts the magnetic metals Cr, Fe and Co too low in energy beside many of their compounds, so one that has been made can seem unstable, most of all where that element is among its competing phases. In our tests, the formation energies of CoSb, Co₂P, Zr₂Co, HfCo₂, FeGe, FeSi and Cr₃Si lay about 0.1 to 0.2 eV per atom above measured ones, but those of Pt's alloys with Cr or Fe (CrPt₃, FePt, FePt₃ and Fe₃Pt) lay about as far below.", "r²SCAN can give a metal moments that are too large, or that the real one lacks, and can choose the wrong order."], "caution": "Some of these results are doubtful; see the notes after them.", "structure": {"cell": {"a": 3.682, "c": 3.663}, "sites": [["V", "1a", 0, 0, 0], ["Co", "2e", 0, 0.5, 0.5], ["Pt", "1c", 0.5, 0.5, 0]], "relaxed_in": "r²SCAN", "before_relaxation": {"source": "a calculated one from the Alexandria database", "space_group": "P4/mmm", "cell": {"a": 3.706, "c": 3.606}, "sites": [["V", "1a", 0, 0, 0], ["Co", "2e", 0, 0.5, 0.5], ["Pt", "1c", 0.5, 0.5, 0]]}}, "values": {"formation_energy_eV_per_atom": -0.26, "energy_above_hull_meV_per_atom": 79, "cohesive_energy_eV_per_atom": 5.21, "band_gap_eV": 0.0, "states_at_fermi_level_per_eV_per_atom": 0.63, "unenhanced_sommerfeld_coefficient_mJ_per_K2_per_mol_of_atoms": 1.49, "density_g_per_cm3": 12.17, "volume_Å3_per_atom": 12.42, "magnetic_order": "ferrimagnetic", "kind_of_order_is_decided_in_this_method": true, "net_moment_μB_per_formula_unit": 0.89, "formation_energy_with_spin_orbit_eV_per_atom": -0.258, "band_gap_with_spin_orbit_eV": 0.0, "states_at_fermi_level_with_spin_orbit_per_eV_per_atom": 0.64, "dimensions_of_bonding": 3, "is_polar": false, "nearest_neighbours_Å": {"Co–Pt": 2.6, "V–Co": 2.6}, "neighbours": {"V": "8 Co at 2.60 Å and 4 Pt at 2.60 Å [cuboctahedron]", "Co": "4 V at 2.60 Å, 4 Pt at 2.60 Å and 4 Co at 2.60 Å [cuboctahedron]", "Pt": "8 Co at 2.60 Å and 4 V at 2.60 Å [cuboctahedron]"}, "shortest_distances_of_other_pairs_Å": {"V–V": 3.66, "Pt–Pt": 3.66}, "lowest_mixture_of_other_formulas": [{"formula": "VPt", "space_group": "Pmma", "share_of_atoms": 0.5, "formation_energy_eV_per_atom": -0.678, "structure_is_from": "the Materials Project"}, {"formula": "Co", "share_of_atoms": 0.5}], "energy_above_that_mixture_meV_per_atom": 79}, "notes_on_the_results": {"notes": ["Learned potentials relaxed some other structures of this formula and put them higher, and DFT didn't calculate them, so one may still be lower. The nearest is in space group R-3m, and is estimated to lie about 40 meV per atom higher.", "The relaxed crystal is itself among the listed phases, one from Alexandria."]}, "run_times": {"relaxation_and_ground_state": ["The learned potential PET-OMat, first guess at the structure, which DFT may not use (4 atoms): 7 s on 4 vCPUs (AMD EPYC).", "r²SCAN single point (4 atoms, 180 k-points, spin-polarised): 11 s on 4 vCPUs (AMD EPYC).", "r²SCAN relaxation (4 atoms, 700 k-points, spin-polarised, 5 steps): 16 s on 4 vCPUs (AMD EPYC).", "r²SCAN relaxation, 2 runs (4 atoms, 4,056 k-points, spin-polarised, 5 steps): 19 to 23 s each on 16 vCPUs.", "r²SCAN single point, 11 runs (light settings): from 5 s (4 atoms, 600 k-points) to 25 s (8 atoms, 320 k-points, spin-polarised) on 4 vCPUs (AMD EPYC), summing to 3.0 min.", "r²SCAN relaxation, with its SCF unconverged (4 atoms, 686 k-points, spin-polarised, 2 steps): 3.5 min on 4 vCPUs (AMD EPYC).", "r²SCAN relaxation (4 atoms, 686 k-points, spin-polarised, 3 steps): 84 s on 16 vCPUs (AMD EPYC).", "r²SCAN single point with band energies (4 atoms, 4,056 k-points, bands at 370 k-points, spin-polarised): 15 s on 16 vCPUs (AMD EPYC).", "r²SCAN single point with density of states (4 atoms, 2,662 k-points, spin-polarised): 23 s on 4 vCPUs (AMD EPYC).", "r²SCAN+SOC single point with density of states (4 atoms, 2,662 k-points): 24 s on 16 vCPUs (AMD EPYC).", "Together these used 74 vCPU-minutes."]}}